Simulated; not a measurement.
{"formula": "YPd3S4", "space_group": "Pm-3n", "property": "relaxed structure and formation energy", "method": {"name": "r²SCAN", "program": "dft", "known_error": "On compounds other than oxides and halides in our tests, it missed measured formation enthalpies by 0.06 eV per atom and volumes by 1.6% on average. Its competing phases and elements may have used one too. Put on one zero, their energies agreed within 0.13 meV per atom in nine of ten, but about one magnetic run in fifty ended in another state."}, "notes": ["A learned potential took the relaxation's first steps, and DFT finished it. No distortion of lower symmetry was looked for, except any that an order of spins or orbitals brings, so the crystal may be unstable against one.", "The hull is built from a list of measured and predicted phases of these elements, in the same method. Most of those were relaxed by a learned potential and then loosely by DFT, which in a few left the potential's cell as it was.", "In our tests the cohesive energies of 22 transition metals missed by 0.4 eV per atom on average, and a compound carries its elements' errors in proportion.", "The states at the Fermi level are averaged over about 0.1 eV.", "Our list of phases has no other structure of this formula, so none was compared."], "values": {"formation_energy_eV_per_atom": -1.046, "energy_above_hull_meV_per_atom": 4, "cohesive_energy_eV_per_atom": 4.58, "band_gap_eV": 0.0, "states_at_fermi_level_per_eV_per_atom": 0.42, "unenhanced_sommerfeld_coefficient_mJ_per_K2_per_mol_of_atoms": 1.0, "density_g_per_cm3": 6.0, "volume_Å3_per_atom": 18.56, "magnetic_order": "none", "dimensions_of_bonding": 3, "is_polar": false, "nearest_neighbours_Å": {"Pd–S": 2.36, "Y–S": 2.89}, "neighbours": {"Y": "8 S at 2.89 Å [YS₈ cube]", "Pd": "4 S at 2.36 Å [PdS₄ square]", "S": "3 Pd at 2.36 Å and 2 Y at 2.89 Å"}, "shortest_distances_of_other_pairs_Å": {"Pd–Pd": 3.34, "Y–Pd": 3.73}, "lowest_mixture_of_other_formulas": [{"formula": "PdS", "space_group": "P4_2/m", "share_of_atoms": 0.528, "formation_energy_eV_per_atom": -0.467, "structure_is_from": "the Materials Project"}, {"formula": "Y2S3", "space_group": "Ia-3", "share_of_atoms": 0.312, "formation_energy_eV_per_atom": -2.408, "structure_is_by_analogy": true}, {"formula": "Pd16S7", "space_group": "I-43m", "share_of_atoms": 0.16, "formation_energy_eV_per_atom": -0.315, "structure_is_from": "the Materials Project"}], "energy_above_that_mixture_meV_per_atom": 4}, "structure": {"cell": {"a": 6.672}, "sites": [["Y", "2a", 0, 0, 0], ["Pd", "6c", 0.25, 0, 0.5], ["S", "8e", 0.25, 0.25, 0.25]], "relaxed_in": "r²SCAN", "before_relaxation": {"source": "a calculated one from the Materials Project", "space_group": "Pm-3n", "cell": {"a": 6.672}, "sites": [["Y", "2a", 0, 0, 0], ["Pd", "6c", 0.25, 0, 0.5], ["S", "8e", 0.25, 0.25, 0.25]]}}, "notes_on_the_results": {"notes": ["Through its 8 S, Y shares edges with 12 Pd, and corners with 8 Y. Through its 4 S, Pd shares edges with 4 Y, and corners with 8 Pd (Pd–S–Pd 120°).", "The formation energy is relative to hcp Y (ferromagnetic in r²SCAN, unlike the real metal; the moments lower that metal by about 40 meV per Y atom), fcc Pd (ferromagnetic in r²SCAN, unlike the real metal; the moments lower that metal by about 10 meV per Pd atom) and orthorhombic S₈.", "The Y₂S₃ in the mixture lies 9 meV per atom below a measured form, which is in space group P2_1/m (COD 4030479).", "The relaxed crystal is itself among the listed phases, one from the Materials Project, and the Materials Project or the COD lists a sample in its space group.", "No lower state came from starting with parallel spins. The first, coarse run had moments, which died in the relaxation."]}, "run_times": {"relaxation_and_ground_state": ["r²SCAN single point, 5 runs (16 atoms): from 6 s (108 k-points, light settings) to 11 s (500 k-points) on 4 vCPUs (AMD EPYC), summing to 45 s.", "r²SCAN relaxation, 2 runs (16 atoms, 128 k-points, spin-polarised, 4 steps): 9 to 14 s each on 16 vCPUs (AMD EPYC).", "r²SCAN single point with band energies (16 atoms, 256 k-points, bands at 48 k-points): 9 s on 16 vCPUs (AMD EPYC).", "Together these used 12 vCPU-minutes."]}}